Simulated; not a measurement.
{"formula": "C12H8F2N2", "space_group": "P2_1/c", "property": "orbital make-up of the electronic states", "method": {"name": "r²SCAN+rVV10, with Löwdin's projections of the states", "program": "our DFT code", "known_error": "In our tests on 61 crystals, our DFT code and VASP agreed within 0.05 eV on a centre and 1 point on a share nine times in ten, but another choice of orbitals often changes a share by 10 to 60% of itself, and typically moves a centre by 0.1 eV, or by 0.3 for an early metal's d and 0.7 for a metal's p."}, "notes": ["Our DFT code projects the states on free atoms' orbitals, made orthogonal by Löwdin's method, and our own script averages over energy, so counts and shares are approximate.", "A shell's centre is the mean energy of the middle 80% of its filled states, over all its element's atoms, and its marks are the means around their 10% and 90% points. Its count includes its share of the bonds, so a formally empty shell has one too.", "Energies are from the valence-band top, and states are counted down to −12 eV. A shell may have gaps between its marks, so its centre is a mean and needn't be a level. Weight in a distant band can pull a mark far out, and the centre too.", "The shares of the highest filled and the lowest empty state are means over any states that are degenerate with them. Those within 0.3 eV can differ, since a flatter band nearby can outweigh that state.", "The rest of the states lies in shells that aren't named, such as most elements' outer s, or in no orbital, as between the atoms.", "The remaining notes are on the crystal's structure and ground state.", "In a crystal of molecules, the gap in r²SCAN+rVV10 was typically 35 to 45% narrower than by G₀W₀ in our tests."], "caution": "Some of these results are doubtful; see the notes after them.", "values": {"filled_shells": {"C 2p": {"electrons_per_atom": 2.7, "centre_eV": -5.05, "lower_mark_eV": -9.7, "upper_mark_eV": -1.2}, "H 1s": {"electrons_per_atom": 0.7, "centre_eV": -6.09, "lower_mark_eV": -10.1, "upper_mark_eV": -3.3}, "N 2p": {"electrons_per_atom": 3.2, "centre_eV": -4.12, "lower_mark_eV": -8.3, "upper_mark_eV": -0.1}, "F 2p": {"electrons_per_atom": 5.2, "centre_eV": -6.21, "lower_mark_eV": -9.2, "upper_mark_eV": -3.5}}, "shares_within_0.3_eV_of_the_valence_band_top_percent": {"N 2p": 57, "C 2p": 24, "H 1s": 1, "F 2p": 1, "the rest": 16}, "shares_within_0.3_eV_of_the_conduction_band_bottom_percent": {"N 2p": 50, "C 2p": 46, "F 2p": 2, "the rest": 2}, "shares_of_the_highest_filled_state_percent": {"N 2p": 68, "C 2p": 12, "H 1s": 1, "the rest": 19}, "shares_of_the_lowest_empty_state_percent": {"C 2p": 48, "N 2p": 46, "F 2p": 3, "the rest": 3}}, "structure": {"cell": {"a": 3.747, "b": 5.727, "c": 21.843, "beta": 91.5}, "sites": [["C", "4e", 0.0261, 0.0803, 0.3677], ["C", "4e", 0.0812, 0.1379, 0.4294], ["C", "4e", 0.1343, 0.2317, 0.3222], ["C", "4e", 0.241, 0.149, 0.9454], ["C", "4e", 0.2947, 0.0606, 0.8399], ["C", "4e", 0.3489, -0.004, 0.9006], ["H", "4e", 0.1025, 0.0837, 0.6441], ["H", "4e", 0.0964, 0.1907, 0.2742], ["H", "4e", 0.2741, 0.1066, 0.9933], ["H", "4e", 0.4742, 0.6697, 0.412], ["N", "4e", 0.0368, 0.0254, 0.5275], ["F", "4e", 0.4035, 0.5877, 0.296]], "relaxed_in": "r²SCAN+rVV10", "starting_structure": "a measured one from the Crystallography Open Database"}, "ground_state": {"method": "r²SCAN+rVV10", "program": "our DFT code", "energy_above_hull_meV_per_atom": 378, "magnetic_order": "none"}, "notes_on_the_results": {"notes": ["What a shell has below the lowest energy that is counted, as in the 2s bands of N, O and F, is left out, so its count can be short. That limit may run through a band here, so the marks and centres of H 1s may depend on it.", "The remaining notes are on the crystal's structure and ground state.", "Its volume ends 5% smaller than in the measured structure from which it began. The calculation leaves out thermal and zero-point expansion."]}, "run_times": {"this_property": ["Our DFT code, r²SCAN+rVV10 single point with density of states (48 atoms, 105 k-points, 450-point k-mesh for the density of states): 2.1 min on 16 vCPUs (Intel Xeon)."]}}